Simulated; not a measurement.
{"formula": "CuHg2AlTe4", "space_group": "Pmn2_1", "property": "point defect", "of": {"defect": "interstitial H"}, "method": {"name": "r²SCAN+rVV10 supercell at one k-point, searched from several starting structures in PBEsol, corrected for its size, and set against HSE06's band edges", "program": "VASP 6.6.1, with our DFT code for the band edges and the permittivity, and pydefect 0.10.1 for the correction", "known_error": "Hydrogen's levels were 0.07 eV from measured ones on average in eight semiconductors; formation energies were 0.5 eV off for Schottky and Frenkel pairs, nearly all in halides, and a like calculation of neutral oxygen vacancies was 0.8 eV off."}, "notes": ["Charges from +1 to −1 were calculated, in a supercell of 48 atoms whose images lie 10.6 Å apart. There, at one mean-value k-point, away from Γ, VASP relaxed twelve defect structures with PBEsol, and then, with r²SCAN+rVV10, the best at each charge that the defect held. A relaxation stops, often at its first step in the second functional, once it is predicted to gain under 4 meV more in the first or 8 meV in the second, and that gain is counted. One that runs out of steps may have up to 50 meV left. The size correction (after Kumagai and Oba) uses a static permittivity of 13.6 to 15.5 by axis, from our DFT code's perturbation theory with r²SCAN. That functional gives this crystal a direct gap of only 0.54 eV, so the permittivity is a rough one, from a coarse k-mesh that avoids the points of high symmetry.", "H₂ is taken as no richer than at 1000 K and 1 bar, and all else is at 0 K.", "Only its likeliest places were calculated, so a lower one may have been missed. Only the nearest neighbours are listed, so longer bonds may be left out.", "The remaining notes are on the crystal's structure and ground state.", "The ground state's two gaps alone don't show whether spin–orbit coupling has inverted the bands.", "r²SCAN+rVV10 puts Cu's and Ag's filled d levels too high, so such a compound's gap is typically 0.6 to 1.1 eV too narrow, and can close.", "With spin–orbit coupling a gap in r²SCAN+rVV10 is usually too narrow, unless the bands are inverted, so it needn't be nearer the real one than the gap without."], "structure": {"cell": {"a": 8.758, "b": 7.67, "c": 7.291}, "sites": [["Cu", "2a", 0, 0.1577, 0], ["Hg", "4b", 0.2475, 0.3282, 0.4918], ["Al", "2a", 0, 0.8324, 0.4999], ["Te", "2a", 0, 0.1446, 0.6475], ["Te", "2a", 0, 0.8524, 0.1398], ["Te", "4b", 0.244, 0.3191, 0.1053]], "relaxed_in": "r²SCAN+rVV10", "starting_structure": "a calculated one from the Alexandria database"}, "values": {"host_band_gap_eV": 1.01, "stable_charges": [1, -1], "transition_levels": [{"charges": "+1/-1", "above_valence_band_eV": 0.5, "below_conduction_band_eV": 0.51}], "formation_energy_with_fermi_level_at_valence_band_top_eV": {"+1": 1.24, "-1": 2.24}, "formation_energy_with_fermi_level_in_mid_gap_eV": 1.73, "growth_for_these_energies": {"favours_the_defect": "most", "chemical_potentials_from_elements_at_0_K_eV": {"H": -0.71}, "in_equilibrium_with": ["H₂ gas at 1000 K and 1 bar"]}}, "ground_state": {"method": "r²SCAN+rVV10", "program": "our DFT code", "energy_above_hull_meV_per_atom": 7, "magnetic_order": "none"}, "notes_on_the_results": {"notes": ["Aligned by the mean electrostatic potential, HSE06's valence-band top lies 0.31 eV below r²SCAN+rVV10's, and its conduction-band bottom 0.18 eV above r²SCAN+rVV10's, whose gap is 0.52 eV with the supercell's settings. These values leave out spin–orbit coupling, which narrows the ground state's gap by 0.19 eV. Unless it is said below, a deep level stays put while those edges move, so its depth changes by that edge's shift.", "The level (+1/−1) takes more than one electron at once (negative U), and there the charge 0 lies 0.47 eV higher by a hydrogen-like estimate.", "At a charge of +1, it has 1 Cu at 1.74 Å and 1 Te at 1.75 Å. At a charge of −1, it has 1 Cu at 1.60 Å and 1 Al at 1.69 Å, and one Cu atom has moved 1.2 Å towards it."]}, "run_times": {"this_property": ["Our DFT code, r²SCAN single point, 2 runs (16 atoms): 10 s (24 k-points) and 51 s (96 k-points) on 4 vCPUs.", "Our DFT code, r²SCAN single point with band energies, 2 runs (16 atoms): 12 s (54 k-points, bands at 4 k-points) and 19 s (48 k-points, bands at 74 k-points) on 16 vCPUs (Intel Xeon).", "Our DFT code, r²SCAN single point with band energies (16 atoms, 48 k-points, bands at 4 k-points): 52 s on 4 vCPUs (Intel Xeon Platinum 8488C).", "Our DFT code, HSE06 single point with band energies (16 atoms, 36 k-points, bands at 1 k-point): 3.7 min on 32 vCPUs (Intel Xeon).", "Our DFT code, HSE06 single point (16 atoms, 36 k-points): 1.9 min on 32 vCPUs (Intel Xeon).", "Our DFT code, r²SCAN DFPT permittivity and Born charges with their ground state (16 atoms, 3×3×3 k-mesh): 8.8 min on 16 vCPUs (AMD EPYC).", "Our DFT code, r²SCAN DFPT Γ-point phonons with their ground state (16 atoms, 3×3×3 k-mesh): 1.7 h on 16 vCPUs (AMD EPYC).", "pydefect, finite-size charge corrections, 12 runs: 2 to 3 s each on 4 vCPUs (Intel Xeon), summing to 27 s.", "Its runs, timed or not, include those on the perfect crystal, and any on an element, but not those behind its hull of competing phases."]}}